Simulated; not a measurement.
{"formula": "La2Pd15Ag2", "space_group": "R-3m", "property": "plasma frequency and Fermi velocity", "method": {"name": "r²SCAN", "program": "The DFT code and BoltzTraP2 26.3.1", "known_error": "In our tests on 28 metals, its plasma frequencies missed the measured ones by 13% in the median and were mostly too high, most of all in the magnets Fe and FeSn, at 1.7 and 2.6 times the measured."}, "notes": ["BoltzTraP2 interpolated the bands from 13720 irreducible k-points. The sums over the Fermi surface are at 300 K, without spin–orbit coupling. The plasma frequency is Drude's, unscreened. All electrons are taken to have one mean free path λ, which isn't calculated. Correlations that make electrons heavier are left out."], "values": {"plasma_frequency_eV": 3.09, "rms_fermi_velocity_1e5_m_per_s": 2.47, "resistivity_times_mean_free_path_1e-16_ohm_m2": 15.4, "lowest_plasma_frequency_eV": 3.08, "highest_plasma_frequency_eV": 3.11, "resistivity_times_mean_free_path_along_best_axis_1e-16_ohm_m2": 15.3, "resistivity_times_mean_free_path_along_worst_axis_1e-16_ohm_m2": 15.7}, "structure": {"cell": {"a": 9.153, "c": 13.63}, "sites": [["La", "6c", 0, 0, 0.3416], ["Pd", "9d", 0.5, 0, 0.5], ["Pd", "18f", 0.307, 0, 0], ["Pd", "18h", 0.1648, 0.8352, 0.4891], ["Ag", "6c", 0, 0, 0.0978]], "relaxed_in": "r²SCAN", "starting_structure": "a calculated one from the Alexandria database"}, "ground_state": {"method": "r²SCAN", "program": "dft", "energy_above_hull_meV_per_atom": 15, "magnetic_order": "none"}, "notes_on_the_results": {"notes": ["The plasma frequency is 3.08 eV in the ab plane and 3.11 along c, with a root mean square of 3.09. On their own k-mesh, these sums have 1.04 states per eV and atom at the Fermi level.", "The resistivity times λ is 15.3 × 10⁻¹⁶ Ω m² in the ab plane and 15.7 along c, with a harmonic mean of 15.4."]}, "run_times": {"this_property": ["r²SCAN single point with band energies, 49 runs (19 atoms, 175 k-points): from 22 s (bands at 35 k-points) to 3.5 min (bands at 508 k-points) on 16 vCPUs, summing to 89 min.", "BoltzTraP2, band interpolation and Boltzmann transport, 5 runs (19 atoms): from 3 s (10 bands, 35 irreducible k-points) to 17 s (11 bands, 1,353 irreducible k-points) on 4 vCPUs (AMD EPYC), summing to 35 s.", "BoltzTraP2, band interpolation and Boltzmann transport, 2 runs (19 atoms, 11 bands): 69 s (3,984 irreducible k-points) and 14 min (13,720 irreducible k-points) on 32 vCPUs (AMD EPYC).", "Together these used 32 vCPU-hours."]}}